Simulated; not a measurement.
{"formula": "Ba2MgMoO6", "space_group": "Fm-3m", "property": "point defect", "of": {"defect": "N on O's site"}, "method": {"name": "HSE06 supercell at one k-point, with the atoms held where r²SCAN left them after a search in PBEsol, and corrected for its size", "program": "VASP 6.6.1, with our DFT code for the band gap and the permittivities, and pydefect 0.10.1 for the correction"}, "notes": ["VASP then ran HSE06 on six of the defect's structures and on the perfect cell, with the atoms held. Those are the states that were stable in r²SCAN or might become so, and the hybrid hasn't tested any other charge. The valence-band top is the perfect cell's highest level, moved by r²SCAN's step from its k-point to the true top, and the gap of 3.5 eV is HSE06's by our DFT code.", "Only the nearest neighbours are listed, so longer bonds may be left out.", "The remaining notes are on the crystal's structure and ground state.", "The gap in r²SCAN is typically 20 to 30% too narrow, by our tests."], "caution": "Some of these results are doubtful; see the notes after them.", "values": {"host_band_gap_eV": 3.46, "stable_charges": [3, 2, -1], "transition_levels": [{"charges": "+3/+2", "above_valence_band_eV": 0.81, "below_conduction_band_eV": 2.65}, {"charges": "+2/-1", "above_valence_band_eV": 1.54, "below_conduction_band_eV": 1.91}]}, "structure": {"cell": {"a": 8.098}, "sites": [["Ba", "8c", 0.25, 0.25, 0.25], ["Mg", "4a", 0, 0, 0], ["Mo", "4b", 0.5, 0.5, 0.5], ["O", "24e", 0.2618, 0, 0]], "relaxed_in": "r²SCAN", "starting_structure": "a calculated one from the Materials Cloud three-dimensional crystals database, as copied in the data set Massive Atomic Diversity"}, "ground_state": {"method": "r²SCAN", "program": "our DFT code", "energy_above_hull_meV_per_atom": 0, "magnetic_order": "none"}, "notes_on_the_results": {"notes": ["Charges from +3 to −1 were calculated, in a supercell of 60 atoms whose images lie 9.9 Å apart. There, at one mean-value k-point, away from Γ, VASP relaxed 17 defect structures with PBEsol, and then, with r²SCAN, the best at each charge that the defect held. A relaxation stops, often at its first step in the second functional, once it is predicted to gain under 4 meV more in the first or 8 meV in the second, and that gain is counted. One that runs out of steps may have up to 50 meV left. The size correction (after Kumagai and Oba) uses a static permittivity of 23.", "As the Fermi level rises through the gap, the defect's charge goes from +3 to +2, then −1. (+3/+2) lies 0.81 eV above the valence-band top and 2.65 eV below the conduction-band bottom. (+2/−1) lies 1.54 eV above the valence-band top and 1.91 eV below the conduction-band bottom. It takes more than one electron at once (negative U), and there the charge +1 lies 0.25 eV higher and 0 lies 0.22 eV higher.", "Counting from the valence-band top, the study from r²SCAN's energies, in the same gap, has (+3/+2) at 0.60 eV; (+2/+1) at 1.45 eV; (+1/0) at 1.47 eV; (0/−1) at 1.48 eV.", "At a charge of −1, it has 1 Mo at 1.76 Å and 1 Mg at 2.16 Å, where O had 1 Mo at 1.93 Å and 1 Mg at 2.12 Å. At a charge of +2, with one unpaired electron and 56% of the atoms' spin on one N, it has 1 O at 1.35 Å and 1 Mo at 1.99 Å, where O had 1 Mo at 1.93 Å and 1 Mg at 2.12 Å (of which 1 Mg is now 3.36 Å away), and lies 1.5 Å off the site. At a charge of +3, it has 2 O at 1.37 to 1.57 Å and 1 Mo at 1.95 Å, where O had 1 Mo at 1.93 Å and 1 Mg at 2.12 Å (of which 1 Mg is now 3.49 Å away), and lies 1.5 Å off the site.", "At a charge of +3, HSE06 leaves a force of 0.9 eV/Å, net of any in the perfect cell, on an atom, so that state might gain up to some tenths of an eV by relaxing.", "In the study in r²SCAN, the last hole at a charge of +3 is bound hardly more deeply, if at all, than one that traps itself in the perfect crystal, which gains 0.47 eV with its self-interaction avoided. So it may belong or pass to the host, and that charge may not be stable. In such a compound of Mo, HSE06's gap may be too wide as well as too narrow, and the levels' depths err with it."], "on_the_method": {"known_error": "Only two deep acceptors' levels were checked, which were 0.06 and 0.13 eV deeper than measured."}}, "run_times": {"this_property": ["Our DFT code, r²SCAN single point (10 atoms, 4×4×4 k-mesh): 5 s on 4 vCPUs (AMD EPYC).", "Our DFT code, HSE06 single point (10 atoms, 4×4×4 k-mesh): 8 s on 16 vCPUs (AMD EPYC).", "Our DFT code, r²SCAN single point with band energies (10 atoms, 5×5×5 k-mesh, bands at 4 k-points): 6 s on 4 vCPUs (Intel Xeon).", "Our DFT code, r²SCAN DFPT Γ-point phonons, permittivity and Born charges with their ground state (10 atoms, 5×5×5 k-mesh, further k-points of its own for the field's response): 22 s on 16 vCPUs (Intel Xeon).", "pydefect, finite-size charge corrections, 32 runs: 2 to 3 s each on 4 vCPUs, summing to 70 s.", "Its runs, timed or not, include those on the perfect crystal, and the semilocal search for the defect's structures."]}}